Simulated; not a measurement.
{"formula": "Rb2PtCl6", "space_group": "Fm-3m", "property": "point defect", "of": {"defect": "Pt vacancy"}, "method": {"name": "r²SCAN+rVV10 supercell at one k-point, searched from several starting structures in PBEsol, corrected for its size, and set against HSE06's band edges", "program": "VASP 6.6.1, with our DFT code for the band edges and the permittivity, and pydefect 0.10.1 for the correction"}, "notes": ["Charges from +2 to −4 were calculated, in a supercell of 54 atoms whose images lie 12.0 Å apart. There, at one mean-value k-point, away from Γ, VASP relaxed 37 defect structures with PBEsol, and then, with r²SCAN+rVV10, the best at each charge that the defect held. A relaxation stops, often at its first step in the second functional, once it is predicted to gain under 4 meV more in the first or 8 meV in the second, and that gain is counted. One that runs out of steps may have up to 50 meV left. The size correction (after Kumagai and Oba) uses a static permittivity of 5.4.", "At a charge of −2 or above, the vacancy's holes can bond the anions around it in many ways. So further starting structures brought those anions together, or moved one towards the empty site. The most promising new structures, if any, were also relaxed in r²SCAN+rVV10, and count where it finds them clearly lower. A still lower one isn't ruled out.", "Cl₂ is taken as no richer than at 1000 K and 1 bar, and all else is at 0 K.", "The remaining notes are on the crystal's structure and ground state.", "In our tests on compounds of Rh, Ir, Pd, Pt or Au with oxygen or a halogen, the gap in r²SCAN+rVV10 was typically 30 to 50% narrower than HSE06's, which may itself be too wide.", "With spin–orbit coupling a gap in r²SCAN+rVV10 is usually too narrow, so it needn't be nearer the real one than the gap without."], "caution": "Some of these results are doubtful; see the notes after them.", "structure": {"cell": {"a": 9.824}, "sites": [["Rb", "8c", 0.25, 0.25, 0.25], ["Pt", "4a", 0, 0, 0], ["Cl", "24e", 0.2374, 0, 0]], "relaxed_in": "r²SCAN+rVV10", "starting_structure": "a measured one from the Crystallography Open Database"}, "values": {"host_band_gap_eV": 3.15, "stable_charges": [2, 1, 0, -1, -2], "transition_levels": [{"charges": "+2/+1", "above_valence_band_eV": 0.51, "below_conduction_band_eV": 2.64}, {"charges": "+1/0", "above_valence_band_eV": 0.89, "below_conduction_band_eV": 2.26}, {"charges": "0/-1", "above_valence_band_eV": 2.14, "below_conduction_band_eV": 1.02}, {"charges": "-1/-2", "above_valence_band_eV": 2.74, "below_conduction_band_eV": 0.41}], "formation_energy_with_fermi_level_at_valence_band_top_eV": {"+2": 3.81, "+1": 4.33, "0": 5.22, "-1": 7.36, "-2": 10.1, "-3": 14.05}, "formation_energy_with_fermi_level_in_mid_gap_eV": 5.22, "growth_for_these_energies": {"favours_the_defect": "most", "chemical_potentials_from_elements_at_0_K_eV": {"Pt": -0.07}, "in_equilibrium_with": ["Cl₂ gas at 1000 K and 1 bar", "solid RbCl from the Materials Project"]}, "opposite_growth": {"chemical_potentials_from_elements_at_0_K_eV": {"Pt": 0.0}, "in_equilibrium_with": ["elemental Pt"], "adds_to_formation_energy_eV": 0.07}, "unpaired_electrons": {"+2": 0, "+1": 1, "0": 0, "-1": 1, "-2": 0}, "capture_of_a_carrier": {"charge_before": -1, "captures": "hole", "zero_phonon_line_eV": 2.14, "relaxation_energy_eV": 0.95, "mean_phonon_energy_meV": 11, "huang_rhys_factor": 86.0, "classical_barrier_to_nonradiative_capture_eV": 0.37, "emission_peak_if_radiative_eV": 1.18, "emission_width_at_300_K_eV": 0.53}}, "ground_state": {"method": "r²SCAN+rVV10", "program": "our DFT code", "energy_above_hull_meV_per_atom": 0, "magnetic_order": "none"}, "notes_on_the_results": {"notes": ["Aligned by the mean electrostatic potential, HSE06's valence-band top lies 0.74 eV below r²SCAN+rVV10's, and its conduction-band bottom 0.41 eV above r²SCAN+rVV10's, whose gap is 2.01 eV with the supercell's settings. These values leave out spin–orbit coupling, which narrows the ground state's gap by 0.14 eV. Unless it is said below, a deep level stays put while those edges move, so its depth changes by that edge's shift.", "At a charge of −2, one Cl atom nearby moves 1.8 Å, into the empty site, and then has 2 Cl at 2.29 Å. At a charge of −1, with one unpaired electron and 95% of the atoms' spin on three Cl, one Cl atom nearby moves 2.0 Å, into the empty site, and then has 4 Cl at 2.28 to 2.76 Å. At a charge of 0, one Cl atom nearby moves 2.0 Å, into the empty site, and then has 4 Cl at 2.30 Å. At a charge of +1, with one unpaired electron and 60% of the atoms' spin on one Cl, one Cl atom nearby moves 2.3 Å, and then has 1 Cl at 2.03 Å, while one other Cl atom moves 1.8 Å towards the site, and 5 atoms have between them formed 3 Cl–Cl bonds of 2.03 to 2.30 Å. At a charge of +2, one Cl atom nearby moves 2.3 Å, into the empty site, and then has 3 Cl at 2.27 to 2.51 Å, while 2 other Cl atoms move 1.3 to 2.1 Å, and 7 atoms have between them formed 4 Cl–Cl bonds of 2.03 to 2.30 Å.", "At a charge of −1 the defect can capture a hole from the valence-band top, which frees 2.14 eV. The atoms then move, by 5.7 amu^½ Å in mass-weighted distance, and give 0.95 eV to phonons, so the emission peaks at 1.18 eV. Of that relaxation, 0.18 eV is the correction for the cell's size, mostly for the ions' polarisation beyond it. The motion and its forces are only those within the cell. By the forces that set off that motion, the phonons' mean energy is 11 meV, and so the Huang–Rhys factor is 86. That makes the band 0.24 eV wide at half its height in the cold, and 0.53 eV at 300 K. The two states' parabolas cross 0.37 eV up, which is the classical barrier to capture without light. Any error in HSE06's gap passes into these energies. Stiff modes rule the phonons' mean energy, so the Huang–Rhys factor is a lower bound. The hole is taken from its band's edge, though by this method it first traps itself in this crystal, by perhaps 0.18 eV, which would lower the zero-phonon line by as much. In our tests in GaN, this method's emission peaks were 0.15 to 0.9 eV too low.", "With the Fermi level at the valence-band top, the formation energy is 17.77 eV at a charge of −4. By these runs that charge is never stable, and in a larger cell the defect may not keep it.", "The size correction reaches 3.2 eV, so the energy at a charge of −3 is less sure. The level (+2/+1) lies inside r²SCAN's own valence band, and would leave the gap if it moved with that edge to HSE06's. At a charge of −1, 0 and +2 it has in effect become Cl on Pt's site beside a vacancy of Cl. No barrier to that change was calculated, so a plain vacancy may persist, with other levels. Only the nearest neighbours are listed, so longer bonds may be left out. In such a compound of Pt, HSE06's gap may be too wide as well as too narrow, and the levels' depths err with it. The edges' error also passes into the formation energies of charged states, and of those with a shallow or localised carrier."], "on_the_method": {"known_error": "This sort of defect wasn't checked systematically, but donors' levels deeper than 0.1 eV were 0.4 eV from measured ones on average, and anion vacancies' 0.6 eV; formation energies were 0.5 eV off for Schottky and Frenkel pairs, nearly all in halides, and a like calculation of neutral oxygen vacancies was 0.8 eV off."}}, "run_times": {"this_property": ["Our DFT code, r²SCAN single point, 2 runs (9 atoms): 5 s (4×4×4 k-mesh) and 9 s (6×6×6 k-mesh) on 4 vCPUs (AMD EPYC).", "Our DFT code, r²SCAN single point with band energies, 2 runs (9 atoms, 4×4×4 k-mesh): 6 s (bands at 3 k-points) and 9 s (bands at 20 k-points) on 4 vCPUs (AMD EPYC).", "Our DFT code, HSE06 single point (9 atoms, 4×4×4 k-mesh): 18 s on 16 vCPUs (AMD EPYC).", "Our DFT code, r²SCAN single point with band energies (9 atoms, 5×5×5 k-mesh, bands at 4 k-points): 9 s on 4 vCPUs (AMD EPYC).", "Our DFT code, r²SCAN DFPT Γ-point phonons, permittivity and Born charges with their ground state (9 atoms, 4×4×4 k-mesh, further k-points of its own for the field's response): 18 s on 16 vCPUs (AMD EPYC).", "pydefect, finite-size charge corrections, 49 runs: 2 to 4 s each on 4 vCPUs, summing to 2.0 min.", "Its runs, timed or not, include those on the perfect crystal, and any on an element, but not those behind its hull of competing phases."]}}